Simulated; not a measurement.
{"formula": "MgCuAg", "space_group": "P4/nmm", "property": "orbital make-up of the electronic states", "method": {"name": "r²SCAN, with Löwdin's projections of the states", "program": "our DFT code", "known_error": "In our tests on 61 crystals, our DFT code and VASP agreed within 0.05 eV on a centre and 1 point on a share nine times in ten, but another choice of orbitals often changes a share by 10 to 60% of itself, and typically moves a centre by 0.1 eV, or by 0.3 for an early metal's d and 0.7 for a metal's p."}, "notes": ["Our DFT code projects the states on free atoms' orbitals, made orthogonal by Löwdin's method, and our own script averages over energy, so counts and shares are approximate.", "A shell's centre is the mean energy of the middle 80% of its filled states, over all its element's atoms, and its marks are the means around their 10% and 90% points. Its count includes its share of the bonds, so a formally empty shell has one too.", "Energies are from the Fermi level, and states are counted down to −12 eV. A shell may have gaps between its marks, so its centre is a mean and needn't be a level. Weight in a distant band can pull a mark far out, and the centre too.", "Densities of states are of both spins, and are converged to about 5%, except beside narrow peaks and in dips. Those at the Fermi level are averaged over about 0.1 eV, so beside a steep edge they take in its tail."], "caution": "Some of these results are doubtful; see the notes after them.", "structure": {"origin_choice": 2, "cell": {"a": 3.096, "c": 9.893}, "sites": [["Mg", "2c", 0.25, 0.25, 0.2209], ["Cu", "2c", 0.25, 0.25, 0.9413], ["Ag", "2c", 0.25, 0.25, 0.5946]], "relaxed_in": "r²SCAN", "starting_structure": "a calculated one from the Alexandria database"}, "values": {"filled_shells": {"Cu 3d": {"electrons_per_atom": 9.8, "centre_eV": -3.05, "lower_mark_eV": -4.1, "upper_mark_eV": -2.1}, "Ag 4d": {"electrons_per_atom": 9.9, "centre_eV": -5.09, "lower_mark_eV": -6.2, "upper_mark_eV": -4.0}}, "states_at_the_fermi_level_per_eV_per_atom": 0.29, "mean_states_per_eV_per_atom_in_ranges_from_the_fermi_level": {"−1.5 to 0 eV": 0.32, "−0.3 to 0 eV": 0.29, "0 to 0.3 eV": 0.28, "0 to 1.5 eV": 0.25}, "shares_at_the_fermi_level_percent": {"Cu 3d": 8, "Ag 4d": 4, "the rest": 88}, "states_at_the_fermi_level_per_eV_per_atom_of_its_element": {"Cu 3d": 0.072, "Ag 4d": 0.031}}, "ground_state": {"method": "r²SCAN", "program": "our DFT code", "energy_above_hull_meV_per_atom": 66, "magnetic_order": "none"}, "notes_on_the_results": {"notes": ["Within 1.5 eV of the Fermi level the density of states, per eV and atom and averaged over about 0.1 eV, is highest (0.35) at −1.40 eV. Within 1.5 eV of the Fermi level it is lowest (0.23) at +1.25 eV.", "The rest of the states lies in shells that aren't named, such as most elements' outer s, or in no orbital, as between the atoms. At the Fermi level it is so large that the named shells are a poor description. Most metals' empty p shells aren't projected on, so their neighbours' counts and shares take in part of that weight."]}, "run_times": {"this_property": ["Our DFT code, r²SCAN single point with density of states (6 atoms, 484 k-points, 3,087-point k-mesh for the density of states): 19 s on 4 vCPUs (AMD EPYC)."]}}